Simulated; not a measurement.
{"formula": "Cu2GaSbS4", "space_group": "Pmn2_1", "property": "Bader charges", "method": {"name": "r²SCAN, with Bader's analysis of the density", "program": "our DFT code", "known_error": "In our tests on over 100 crystals, our DFT code's and VASP's mean charges of an element differed by 0.01 e in the median, and by about 0.3 e at most, in perchlorates, where our DFT code's match a calculation with all the electrons."}, "notes": ["A Bader charge is not an oxidation state: in a salt it's usually smaller, and in an alloy it also counts how the atoms share the space.", "Our own script averages the atoms' charges, and gives any maximum of the density on a bond between two like atoms of a non-metal or metalloid to those atoms.", "The values leave out spin–orbit coupling.", "The remaining notes are on the crystal's structure and ground state.", "r²SCAN puts Cu's and Ag's filled d levels too high, so such a compound's gap is typically 0.6 to 1.1 eV too narrow, and can close."], "structure": {"cell": {"a": 7.801, "b": 6.525, "c": 6.525}, "sites": [["Cu", "4b", 0.2479, 0.1736, 0], ["Ga", "2a", 0, 0.3195, 0.4976], ["Sb", "2a", 0, 0.6622, 0.9985], ["S", "2a", 0, 0.2931, 0.8517], ["S", "2a", 0, 0.6584, 0.4285], ["S", "4b", 0.2253, 0.1476, 0.3503]], "relaxed_in": "r²SCAN", "starting_structure": "a calculated one from the Alexandria database"}, "values": {"mean_charges_e": {"Cu": 0.55, "Ga": 1.28, "Sb": 1.18, "S": -0.89}, "mean_basin_volumes_Å3": {"Cu": 14.0, "Ga": 12.7, "Sb": 25.1, "S": 25.1}}, "ground_state": {"method": "r²SCAN", "program": "our DFT code", "energy_above_hull_meV_per_atom": 113, "magnetic_order": "none"}, "run_times": {"this_property": ["Our DFT code, r²SCAN single point with Bader charges (16 atoms, 120 k-points): 52 s on 4 vCPUs (AMD EPYC)."]}}